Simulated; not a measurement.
{"formula": "Ni9RuGa2", "space_group": "P4/mmm", "property": "magnetic ordering temperature, exchange couplings and magnons", "method": {"name": "r²SCAN linear response, with a classical Monte Carlo", "program": "The DFT code and UppASD 6.0.2"}, "notes": ["The spins are turned slightly, with all the electrons free to relax, and the energy is mapped on E = −Σ J e·e over pairs of unit vectors, so a positive J favours parallel spins.", "The Curie–Weiss temperature is much rougher than an ordering temperature, and can have the wrong sign where couplings compete.", "A coupling's neighbours are the number of such pairs that an atom of its first site has, on average.", "An element's sites are numbered as they come in the structure.", "The remaining notes are on the crystal's structure and ground state.", "r²SCAN can give a metal moments that are too large, or that the real one lacks, and can choose the wrong order."], "caution": "Some of these results are doubtful; see the notes after them.", "structure": {"cell": {"a": 3.567, "c": 10.606}, "sites": [["Ni", "1a", 0, 0, 0], ["Ni", "2e", 0, 0.5, 0.5], ["Ni", "2g", 0, 0, 0.3342], ["Ni", "4i", 0, 0.5, 0.1683], ["Ru", "1c", 0.5, 0.5, 0], ["Ga", "2h", 0.5, 0.5, 0.3363]], "relaxed_in": "r²SCAN", "starting_structure": "a calculated one, made by putting other elements into a structure from the Materials Project or the Crystallography Open Database and relaxing it with the learned potential PET-OMat"}, "values": {"curie_temperature_K": 709, "mean_field_temperature_K": 1090, "curie_weiss_temperature_K": 972, "model_keeps_the_order": true, "magnon_bandwidth_meV": 1060, "spin_wave_stiffness_meV_Å2": 854, "exchange_stiffness_pJ_per_m": 15, "mean_spins_with_what_they_induce_μB": {"Ni1": 0.7, "Ni2": 0.26, "Ni3": 0.39, "Ni4": 0.59, "Ru": 1.69}, "chief_couplings": [{"pair": "Ni2–Ni3", "distance_Å": 2.5, "neighbours": 4, "J_meV": 6.3}, {"pair": "Ni3–Ni4", "distance_Å": 2.51, "neighbours": 4, "J_meV": 12.6}, {"pair": "Ni1–Ru", "distance_Å": 2.52, "neighbours": 4, "J_meV": 41.0}, {"pair": "Ni2–Ni2", "distance_Å": 2.52, "neighbours": 4, "J_meV": 3.4}, {"pair": "Ni4–Ni4", "distance_Å": 2.52, "neighbours": 4, "J_meV": 12.8}, {"pair": "Ni1–Ni4", "distance_Å": 2.52, "neighbours": 8, "J_meV": 7.6}, {"pair": "Ni4–Ru", "distance_Å": 2.52, "neighbours": 2, "J_meV": 37.4}, {"pair": "Ni4–Ru", "distance_Å": 4.37, "neighbours": 4, "J_meV": 4.7}, {"pair": "Ru–Ru", "distance_Å": 5.04, "neighbours": 4, "J_meV": -14.8}]}, "ground_state": {"method": "r²SCAN", "program": "dft", "energy_above_hull_meV_per_atom": 31, "magnetic_order": "ferromagnetic"}, "notes_on_the_results": {"notes": ["In this calculation it is a metal.", "All of one atom's couplings add up to: Ni1 +251, Ni2 +40.9, Ni3 +72.6, Ni4 +184, Ru +551 meV. The model fades them out between 12 and 24 Å, and each sum is of the faded ones, though the chief couplings are given whole.", "In the model this order is stable against every small turn, so no spiral, canting or other order lies lower.", "Near its ordering temperature its more weakly coupled spins have lost most of their order, which loosens the ties among the rest. So that temperature is from a second Monte Carlo, on a larger sample that is shaped for the stiffness left there. It is only an estimate, and may be the temperature at which the order spreads across one of that sample's layers. Pairs with the small moments of Ni1, Ni2, Ni3 and Ni4 carry 95% of the couplings. Such moments change their size as they turn, which the model leaves out, so the temperatures are rough.", "The magnons are from linear spin-wave theory without anisotropy. The higher magnons would be broadened by the electrons' spin flips.", "The response is on a k-mesh of 980 points, with a smearing of 0.1 eV.", "A metal's distant couplings converge slowly. In our test on 142 metals of up to 16 atoms, by the force theorem, a k-mesh 1.5 times as fine, with the couplings faded out by 36 Å, changed the mean-field temperature by a median 1%. It changed those stiffnesses and magnon speeds that we would give as values by a median 3%, and one in ten by over 14%, and it reversed the order's stability against small turns in 9 of the metals.", "The remaining notes are on the crystal's structure and ground state.", "The ground state leaves out spin–orbit coupling, which is strong on Ru, and can change or remove the moments, and with them the order and any gap."]}, "run_times": {"this_property": ["r²SCAN single point (12 atoms, 128 k-points, spin-polarised, light settings): 14 s on 4 vCPUs (AMD EPYC).", "r²SCAN single point with exchange couplings (12 atoms, 980 k-points, spin-polarised): 14 min on 16 vCPUs (Intel Xeon).", "UppASD, classical Heisenberg Monte Carlo temperature scan with the model's ground state and spin waves (10 spins and 21,476 couplings per cell, supercells of some thousands of spins): 17 min on 4 vCPUs (AMD EPYC).", "UppASD, classical Heisenberg Monte Carlo temperature scan on a larger sample (a supercell of some tens of thousands of spins): 42 min on 16 vCPUs (AMD EPYC).", "Together these used 16 vCPU-hours."]}}